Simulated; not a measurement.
{"molecule": "MoH3", "what": "How molybdenum trihydride ionises, takes up an electron and breaks into ions, in the gas", "formula": "H3Mo", "about": "Each species is calculated as one molecule in vacuum, in its lowest form found. Molecules are chosen to fill series, and some have never been made.", "series": ["The ions of MH3, in the gas", "The ions of MoH2X, in the gas", "The ions of MoX3, in the gas", "The ions of MoCp₃₋ₙHₙ, in the gas", "The ions of Mo(EtCp)₃₋ₙHₙ, in the gas", "The ions of Mo(iPrCp)₃₋ₙHₙ, in the gas", "The ions of MoHₙ, in the gas", "The ions of MoH₃₋ₙFₙ, in the gas", "The ions of MoH₃₋ₙClₙ, in the gas", "Ions by the loss of H from MH3, in the gas", "Ions by the loss of H from MoH2X, in the gas", "Ions by the loss of X from MoH2X, in the gas", "Ions by the loss of X from MoX3, in the gas", "Ions by the loss of H from MoCp₃₋ₙHₙ, in the gas", "Ions by the loss of H from Mo(EtCp)₃₋ₙHₙ, in the gas", "Ions by the loss of H from Mo(iPrCp)₃₋ₙHₙ, in the gas", "Ions by the loss of H from MoHₙ, in the gas", "Ions by the loss of H from MoH₃₋ₙFₙ, in the gas", "Ions by the loss of H from MoH₃₋ₙClₙ, in the gas"], "method": {"program": "PySCF 2.15.1, with density fitting. Our own code converges most of its orbitals, by direct minimisation, moves the atoms, and does some of its sums in a faster order.", "structures": "Relaxed in ωB97X-D3(BJ) and def2-TZVP (def2-SVP on C and H past 12 atoms), with core potentials beyond Kr, and with diffuse s and p functions for an anion. Differences of its forces gave the harmonic vibrations. Hirshfeld's charges and spins rest on spherical, spin-restricted Hartree–Fock atoms in their ground configurations, with fractional fillings.", "search": "A neutral's shapes, conformers and spins were searched with the learned potential OrbMol-v2, and then with DFT. Each ion was relaxed in its likely spins, first in def2-SVP, from the neutral's structure, from forms that the potential proposed and, with up to 8 atoms, from stretched and bent ones. It's the lowest form that any start reached, even if its bonds changed. Other isomers weren't searched for, and may lie lower.", "energies": "Differences of single points on those structures, with all electrons and scalar relativity (X2C), in x2c-TZVPPall with diffuse s, p and d functions (on H, x2c-TZVPall with a diffuse s). Each electronic state is the lowest found in ωB97X-D3(BJ), and the other methods start from it. Open shells are unrestricted, and so is a singlet where that was found to lower it. The main method is ωB97M-V, whose VV10 term is added after convergence, and B2GP-PLYP is a double hybrid. Each species has the spin that is lowest in ωB97M-V, unless all three other functionals put another lower. PBE0, and r²SCAN more so, tend to spread a hole or an extra electron too widely, which makes such ions too stable. An anion counts only if it holds its electron, in ωB97M-V and at its own structure, since the energy of one that doesn't depends on the basis.", "CCSD(T)": "On BHandHLYP's determinant of the same state, in x2c-QZVPPall with diffuse s to f functions (on H, x2c-TZVPPall with diffuse s and p). The empty orbitals are cut to the natural ones with fillings over about 10⁻⁴, and MP2 adds the rest. The valence is correlated, with the outer core of groups 1 to 12 and the filled d shell of groups 13 and 14. It isn't extrapolated to a complete basis.", "shared_terms": "Every method's value includes the same spin–orbit shift, from two-component X2C with Boettger's screening, in a split-valence basis, with 30% exact and 70% non-collinear Slater exchange, whose spin part is scaled where a transition metal's spin would otherwise change. In tests that scaling itself lowered a state by up to 0.14 eV (2% of an ionisation energy), and which states had it isn't recorded. The shift can also miss much of a degenerate level's lowering, which matters most in small radicals of heavy metals. Adiabatic values and thresholds are for 0 K, with the same unscaled zero-point energies. Vertical ones have none. An affinity is positive where the anion lies below the neutral.", "neutrals_whose_search_was_refined_in_PBE0-D3(BJ)_in_dft": ["MoH3"]}, "checks_against_measurements": ["On 24 measured vertical ionisation energies of transition metals' compounds (d⁰ and d¹⁰ halides and oxides, metallocenes and two carbonyls), ωB97M-V is off by a mean of 0.22 eV (2.3%), which passes the limit of 5% that was set beforehand, as do its trends. It had no case like this one, so this counts as unchecked.", "On 23 measured adiabatic ionisation energies of transition metals' compounds (small oxides, carbonyls, Cp compounds and three monofluorides), ωB97M-V is off by a mean of 0.22 eV (2.9%), which passes the limit of 5% that was set beforehand, as do its trends. It had no case like this one, so this counts as unchecked.", "On 36 measured adiabatic electron affinities of transition metals' compounds (mostly oxides and carbonyls, with only two halides), ωB97M-V is off by a mean of 0.20 eV (9.8%), which passes the limit of 12% that was set beforehand, as do its trends. It had no case like this one, so this counts as unchecked.", "On 14 measured vertical detachment energies (two thirds of them of metal halides' closed-shell anions), ωB97M-V is off by a mean of 0.13 eV (2.7%), but that is too few to judge. It gave no value for 1 more. Its mean signed error is -2.0%, and its largest is 0.22 eV. Its differences between related molecules are 17% off, and 5 of the 5 that are clearly not zero have the right sign. The other methods' mean errors are PBE0-D3(BJ) 11.1% on 14, r²SCAN-D4 15.0% on 14, B2GP-PLYP-D3(BJ) 5.4% on 14, CCSD(T) 1.2% on 14.", "On 16 measured thresholds of dissociative ionisation (of halomethanes, three hydrides and three carbonyls), ωB97M-V is off by a mean of 0.25 eV (2.1%), which passes the limit of 3% that was set beforehand, as do its trends. It had no case like this one, so this counts as unchecked.", "Vertical affinities and the other thresholds have no check of their own."], "check_of_the_search": "120 of these molecules, of up to 25 atoms, were drawn at random and calculated again from other starts, with twice the search. Of 63 main-group ones, 59 kept their ionisation energies and adiabatic affinity within 0.05 eV (about 0.5% of an ionisation energy), and in 1 a value changed by over 0.2 eV or only one search found the ion. Of 57 with a transition metal, 54 kept their ionisation energies and adiabatic affinity within 0.05 eV (about 0.5% of an ionisation energy), and in none a value changed by over 0.2 eV or only one search found the ion.", "check_in_a_second_code": "Psi4 1.11 repeated ωB97M-V's single points for 56 small molecules drawn at random, from its own first guess and with no search for the electronic state. Of 99 adiabatic ionisation energies and affinities, 88 agree within 0.02 eV (about 0.2% of an ionisation energy, or 1% of an affinity), and 9 differ by over 0.1 eV. In 8 of those Psi4's total energies are the higher, as they would be if it stopped in a higher state. The median difference is 0.3 meV. ", "ionisation": {"vertical_ionisation_energy": {"eV": {"ωB97M-V": 8.85, "PBE0-D3(BJ)": 8.93, "r²SCAN-D4": 8.95, "B2GP-PLYP-D3(BJ)": 8.87, "CCSD(T)": 8.86}, "agreement": "They agree on its sign, and span 0.10 eV (1% of ωB97M-V's).", "of_which_eV": {"spin–orbit": -0.01}}, "adiabatic_ionisation_energy": {"the_ion_is": "rearranged", "eV": {"ωB97M-V": 7.5, "PBE0-D3(BJ)": 7.54, "r²SCAN-D4": 7.73, "B2GP-PLYP-D3(BJ)": 7.45, "CCSD(T)": 7.48}, "agreement": "They agree on its sign, and span 0.28 eV (4% of ωB97M-V's).", "of_which_eV": {"zero-point": 0.08, "spin–orbit": 0.0}}, "the_ion's_relaxation_from_the_neutral's_structure_in_ωB97M-V_eV": -1.44, "the_orbital_that_is_emptied_in_ωB97M-V": {"percent_on": {"Mo 4d": 80, "Mo 5s": 14}, "rms_radius_Å": 1.3, "without_that_electron_it_is_a": "triplet"}, "notes": ["MoH3⁺ has 1 new H–H contact at a bonding distance (0.78 Å).", "A spectrum is unlikely to show the adiabatic value, since that form is so unlike the neutral, and a barrier may lie between them.", "In the search's def2-SVP, the lowest form with the neutral's bonds is a triplet 1.1 eV higher, which may not be a minimum."]}, "attachment": {"vertical_electron_affinity": {"eV": {"ωB97M-V": 0.44, "PBE0-D3(BJ)": 0.48, "r²SCAN-D4": 0.5, "B2GP-PLYP-D3(BJ)": 0.4, "CCSD(T)": 0.49}, "agreement": "They agree on its sign, and span 0.10 eV (23% of ωB97M-V's).", "of_which_eV": {"spin–orbit": 0.02}}, "adiabatic_electron_affinity": {"eV": {"ωB97M-V": 1.15, "PBE0-D3(BJ)": 1.11, "r²SCAN-D4": 1.07, "B2GP-PLYP-D3(BJ)": 1.06, "CCSD(T)": 1.21}, "agreement": "They agree on its sign, and span 0.15 eV (13% of ωB97M-V's).", "of_which_eV": {"zero-point": 0.11, "spin–orbit": 0.0}}, "anion's_vertical_detachment_energy": {"eV": {"ωB97M-V": 1.84, "PBE0-D3(BJ)": 1.83, "r²SCAN-D4": 1.81, "B2GP-PLYP-D3(BJ)": 1.81, "CCSD(T)": 1.89}, "agreement": "They agree on its sign, and span 0.08 eV (4% of ωB97M-V's).", "of_which_eV": {"spin–orbit": 0.0}}, "the_ion's_relaxation_from_the_neutral's_structure_in_ωB97M-V_eV": -0.63, "the_extra_electron's_orbital_in_the_relaxed_anion_in_ωB97M-V": {"percent_on": {"Mo 4d": 59, "H 1s": 25, "Mo 5s": 10, "beyond the free atoms' filled and partly filled shells": 6}, "rms_radius_Å": 1.8, "without_that_electron_it_is_a": "quartet"}}, "breaking": {"a_threshold_is": "The least energy that an electron has to bring, for two parts at rest in their lowest forms. An ion can appear later than that, since no barrier or rate of breaking is calculated, and attachment happens only at the molecule's resonances, which aren't calculated either. A negative threshold means that the step gives out energy. To break a bond into neutrals or an ion pair, an electron usually has to excite the molecule first, which can take several eV more than the energy given. Only the breaks that are listed were calculated, and another, such as one within a ligand or the loss of H2 or HX, may need less.", "breaks": [{"parts": [{"species": "MoH2", "name": "molybdenum dihydride", "spins": {"MoH2": "quintet", "MoH2⁺": "sextet", "MoH2⁻": "sextet"}, "in_ωB97M-V_eV": {"adiabatic ionisation energy, to MoH2⁺ (rearranged)": 7.0, "adiabatic electron affinity": 1.02}, "notes": ["MoH2⁺ has 1 new H–H contact at a bonding distance (0.77 Å).", "In the search's def2-SVP, the lowest form with the neutral's bonds is a quartet 0.9 eV higher, which may not be a minimum."]}, {"species": "H", "name": "hydrogen atom", "spins": {"H": "doublet", "H⁺": "singlet", "H⁻": "singlet"}, "in_ωB97M-V_eV": {"adiabatic ionisation energy": 13.45, "adiabatic electron affinity": 0.76}}], "thresholds": [{"bond dissociation energy at 0 K": "MoH3 → MoH2 + H", "eV": {"ωB97M-V": 2.46, "PBE0-D3(BJ)": 2.33, "r²SCAN-D4": 2.44, "B2GP-PLYP-D3(BJ)": 2.37, "CCSD(T)": 2.42}, "agreement": "They agree on its sign, and span 0.13 eV (5% of ωB97M-V's).", "of_which_eV": {"zero-point": -0.19, "spin–orbit": 0.0}}, {"dissociative ionisation": "e⁻ + MoH3 → MoH2⁺ (rearranged) + H + 2 e⁻", "eV": {"ωB97M-V": 9.45, "PBE0-D3(BJ)": 9.45, "r²SCAN-D4": 9.76, "B2GP-PLYP-D3(BJ)": 9.33, "CCSD(T)": 9.43}, "agreement": "They agree on its sign, and span 0.43 eV (5% of ωB97M-V's).", "of_which_eV": {"zero-point": -0.09, "spin–orbit": 0.0}, "dissociation_energy_of_MoH3⁺_into_these_in_ωB97M-V_eV": 1.95}, {"dissociative ionisation": "e⁻ + MoH3 → MoH2 + H⁺ + 2 e⁻", "eV": {"ωB97M-V": 15.91, "PBE0-D3(BJ)": 15.97, "r²SCAN-D4": 16.04, "B2GP-PLYP-D3(BJ)": 15.95, "CCSD(T)": 16.02}, "agreement": "They agree on its sign, and span 0.13 eV (1% of ωB97M-V's).", "of_which_eV": {"zero-point": -0.19, "spin–orbit": 0.0}, "dissociation_energy_of_MoH3⁺_into_these_in_ωB97M-V_eV": 8.41}, {"dissociative attachment": "e⁻ + MoH3 → MoH2⁻ + H", "eV": {"ωB97M-V": 1.44, "PBE0-D3(BJ)": 1.34, "r²SCAN-D4": 1.47, "B2GP-PLYP-D3(BJ)": 1.44, "CCSD(T)": 1.34}, "agreement": "They agree on its sign, and span 0.13 eV (9% of ωB97M-V's).", "of_which_eV": {"zero-point": -0.26, "spin–orbit": 0.0}, "dissociation_energy_of_MoH3⁻_into_these_in_ωB97M-V_eV": 2.59}, {"dissociative attachment": "e⁻ + MoH3 → MoH2 + H⁻", "eV": {"ωB97M-V": 1.69, "PBE0-D3(BJ)": 1.75, "r²SCAN-D4": 1.76, "B2GP-PLYP-D3(BJ)": 1.86, "CCSD(T)": 1.69}, "agreement": "They agree on its sign, and span 0.17 eV (10% of ωB97M-V's).", "of_which_eV": {"zero-point": -0.19, "spin–orbit": 0.0}, "dissociation_energy_of_MoH3⁻_into_these_in_ωB97M-V_eV": 2.85}, {"ion pair": "e⁻ + MoH3 → MoH2⁺ (rearranged) + H⁻ + e⁻", "eV": {"ωB97M-V": 8.69, "PBE0-D3(BJ)": 8.86, "r²SCAN-D4": 9.08, "B2GP-PLYP-D3(BJ)": 8.82, "CCSD(T)": 8.71}, "agreement": "They agree on its sign, and span 0.39 eV (4% of ωB97M-V's).", "of_which_eV": {"zero-point": -0.09, "spin–orbit": 0.0}}]}], "notes": ["In ωB97M-V the lowest dissociative ionisation here is e⁻ + MoH3 → MoH2⁺ (rearranged) + H + 2 e⁻, at 9.45 eV. It's the lowest in the other methods too.", "Of the thresholds given, the lowest whose ion keeps its own bonds is e⁻ + MoH3 → MoH2 + H⁺ + 2 e⁻, at 15.91 eV.", "In ωB97M-V the lowest dissociative attachment here is e⁻ + MoH3 → MoH2⁻ + H, at 1.44 eV. It's the lowest in the other methods too."]}, "structures": [{"species": "MoH3", "spin": "quartet", "⟨S²⟩_in_ωB97M-V": 3.78, "spins_relaxed": ["doublet", "quartet"], "in_ωB97X-D3(BJ)": {"parts": [{"part": "Mo", "count": 1, "Hirshfeld_charge_e": 0.46, "Hirshfeld_spin": 2.96}, {"part": "H", "count": 3, "distances_Å": {"Mo–H": 1.698}, "Hirshfeld_charge_e": -0.15, "Hirshfeld_spin": 0.01}], "angles_degrees": {"H–Mo–H": [108]}, "zero_point_energy_eV": 0.456, "harmonic_wavenumbers_cm⁻¹": "420 612 613 1886 1886 1935", "atoms_Å": "Mo 0.000 0.000 0.000; H 0.555 -1.526 -0.498; H -1.246 0.465 -1.056; H 1.278 1.102 -0.194"}}, {"species": "MoH3⁺", "spin": "quintet", "⟨S²⟩_in_ωB97M-V": 6.03, "spins_relaxed": ["singlet", "triplet", "quintet"], "starts_relaxed": {"by the learned potential": 54, "by DFT": 17}, "in_ωB97X-D3(BJ)": {"parts": [{"part": "Mo", "count": 1, "Hirshfeld_charge_e": 0.9, "Hirshfeld_spin": 3.9}, {"part": "H", "count": 1, "distances_Å": {"Mo–H": 1.665}, "Hirshfeld_charge_e": -0.07, "Hirshfeld_spin": 0.0}, {"part": "H", "count": 1, "distances_Å": {"Mo–H": 2.017}, "Hirshfeld_charge_e": 0.08, "Hirshfeld_spin": 0.06}, {"part": "H", "count": 1, "distances_Å": {"Mo–H": 1.99}, "Hirshfeld_charge_e": 0.09, "Hirshfeld_spin": 0.04}], "angles_degrees": {"H–Mo–H": [23, 66, 88]}, "zero_point_energy_eV": 0.533, "harmonic_wavenumbers_cm⁻¹": "358 406 806 1213 1991 3832", "atoms_Å": "Mo 0.000 0.000 0.000; H -0.103 -0.933 1.375; H -0.970 1.466 0.990; H -0.925 0.891 1.521"}}, {"species": "MoH3⁻", "spin": "quintet", "⟨S²⟩_in_ωB97M-V": 6.03, "spins_relaxed": ["singlet", "triplet", "quintet"], "starts_relaxed": {"by the learned potential": 54, "by DFT": 17}, "in_ωB97X-D3(BJ)": {"parts": [{"part": "Mo", "count": 1, "Hirshfeld_charge_e": -0.15, "Hirshfeld_spin": 3.87}, {"part": "H", "count": 2, "distances_Å": {"Mo–H": 1.783}, "Hirshfeld_charge_e": -0.27, "Hirshfeld_spin": 0.04}, {"part": "H", "count": 1, "distances_Å": {"Mo–H": 1.907}, "Hirshfeld_charge_e": -0.32, "Hirshfeld_spin": 0.04}], "angles_degrees": {"H–Mo–H": [88, 136]}, "zero_point_energy_eV": 0.348, "harmonic_wavenumbers_cm⁻¹": "234 355 578 1284 1528 1628", "atoms_Å": "Mo 0.000 0.000 0.000; H -0.066 -1.758 -0.292; H -1.704 0.099 -0.520; H 1.323 1.230 0.612"}}], "run_times": ["ωB97X-D3(BJ) relaxations of a neutral species, with its vibrations, and its single points in four functionals and with spin–orbit coupling, and its ions at that structure, its Hartree–Fock orbitals and its dipole in small fields, in PySCF, 3 runs (1 to 4 atoms): 6 to 165 s each on 4 vCPUs (AMD EPYC).", "CCSD(T) in a quadruple-zeta basis, in PySCF, 9 runs (1 to 4 atoms): 4 to 92 s each on 4 vCPUs (AMD EPYC).", "search over the ions' shapes, conformers and spins, with the learned potential OrbMol-v2, 2 runs (3 to 4 atoms): 19 to 29 s each on 4 vCPUs (AMD EPYC).", "ωB97X-D3(BJ) relaxations of a cation, with its vibrations, and its single points in four functionals and with spin–orbit coupling, in PySCF, 3 runs (1 to 4 atoms): 4 to 162 s each on 4 vCPUs (AMD EPYC, Intel Xeon).", "ωB97X-D3(BJ) relaxations of an anion, with its vibrations, and its single points in four functionals and with spin–orbit coupling, in PySCF, 3 runs (1 to 4 atoms): 4 to 206 s each on 4 vCPUs (AMD EPYC).", "search over shapes, conformers and spins, with the learned potential OrbMol-v2 (3 atoms): 11 s on 4 vCPUs (AMD EPYC)."]}